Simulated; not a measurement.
{"formula": "NiCu5Zn", "space_group": "Cm", "property": "electric field gradients and quadrupole couplings", "method": {"name": "r²SCAN", "program": "dft", "known_error": "In our tests on 74 crystals, 83 quadrupole couplings of various elements lay typically 10% from the measured ones, and within 25% four times in five, though small ones can be far off."}, "notes": ["The gradients are for atoms at rest. Vzz is the tensor's principal value of largest size. A coupling is the size of eQVzz/h, for the isotope's tabulated quadrupole moment Q (Stone, IAEA, INDC(NDS)-0833, 2021). A site's number counts its element's sites in the structure's order."], "caution": "Some of these results are doubtful; see the notes after them.", "values": {"sites": {"Ni": {"Vzz_1e21_V_per_m2": null}, "Cu1": {"Vzz_1e21_V_per_m2": -1.1, "asymmetry": 0.74, "Vzz_axis": "at 19° to its shortest bond (to Ni)", "isotope": "63Cu", "quadrupole_coupling_size_MHz": 5.86, "highest_NQR_line_MHz": 3.19}, "Cu2": {"Vzz_1e21_V_per_m2": -1.41, "asymmetry": 0.57, "Vzz_axis": "at 51° to its shortest bond (to Cu)", "isotope": "63Cu", "quadrupole_coupling_size_MHz": 7.52, "highest_NQR_line_MHz": 3.96}, "Cu3": {"Vzz_1e21_V_per_m2": 0.37, "asymmetry": 0.12, "Vzz_axis": "at 43° to its shortest bond (to Cu)", "isotope": "63Cu", "quadrupole_coupling_size_MHz": 1.96, "highest_NQR_line_MHz": 0.984}, "Cu4": {"Vzz_1e21_V_per_m2": 1.56, "asymmetry": 0.09, "Vzz_axis": "at 55° to its shortest bond (to Cu)", "isotope": "63Cu", "quadrupole_coupling_size_MHz": 8.29, "highest_NQR_line_MHz": 4.15}, "Cu5": {"Vzz_1e21_V_per_m2": 1.2, "asymmetry": 0.29, "Vzz_axis": "at 15° to its shortest bond (to Cu)", "isotope": "63Cu", "quadrupole_coupling_size_MHz": 6.4, "highest_NQR_line_MHz": 3.24}, "Zn": {"Vzz_1e21_V_per_m2": -0.94, "asymmetry": 0.08, "isotope": "67Zn", "quadrupole_coupling_size_MHz": 2.78, "highest_NQR_line_MHz": 0.833}}}, "structure": {"cell": {"a": 7.978, "b": 3.617, "c": 5.64, "beta": 98.17}, "sites": [["Ni", "2a", 0, 0, 0], ["Cu", "2a", 0.1426, 0, 0.4244], ["Cu", "2a", 0.2848, 0, 0.861], ["Cu", "2a", 0.4306, 0, 0.2797], ["Cu", "2a", 0.5716, 0, 0.7192], ["Cu", "2a", 0.7144, 0, 0.1417], ["Zn", "2a", 0.8589, 0, 0.5747]], "relaxed_in": "r²SCAN", "starting_structure": "a calculated one from the Alexandria database"}, "ground_state": {"method": "r²SCAN", "program": "dft", "energy_above_hull_meV_per_atom": 40, "magnetic_order": "none"}, "notes_on_the_results": {"notes": ["In 10²¹ V/m², Vzz comes out as +0.22 (asymmetry 0.76) at Ni. That isn't given as a value, since it changes much with the k-points.", "At Cu3, a coarser mesh of k-points changes the gradient by 12%.", "By Löwdin's projections, Cu2's d orbitals hold 9.79 electrons, and dxy + dx²−y² − (dxz + dyz)/2 − dz² is 0.00, with z along the axis of Vzz; Cu4's d orbitals hold 9.80 electrons, and dxy + dx²−y² − (dxz + dyz)/2 − dz² is 0.00, with z along the axis of Vzz; Cu5's d orbitals hold 9.79 electrons, and dxy + dx²−y² − (dxz + dyz)/2 − dz² is 0.00, with z along the axis of Vzz. These counts move charge from anions to cations, so they compare only between sites with like neighbours, and to about 0.03 electron. A positive imbalance makes Vzz more positive, but uneven p orbitals, which aren't counted, often outweigh it.", "At Zn, a coarser mesh of k-points may change the gradient by up to a quarter, or by 0.04 × 10²¹ V/m² where it is small."]}, "run_times": {"this_property": ["r²SCAN single point with electric field gradients, 2 runs (7 atoms): 49 s (2,592 k-points) and 2.0 min (5,400 k-points) on 16 vCPUs (AMD EPYC).", "r²SCAN single point (7 atoms, 1,280 k-points): 31 s on 16 vCPUs (AMD EPYC).", "Together these used 53 vCPU-minutes."]}}